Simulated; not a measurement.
{"formula": "Sr3SiO", "space_group": "Pnma", "property": "dielectric response", "method": {"name": "r²SCAN perturbation theory for the field, and r²SCAN+rVV10 finite displacements for the vibrations, at 0 K", "program": "dft", "known_error": "In our tests against measurements, in r²SCAN, electronic permittivities of main-group and closed-shell compounds were typically 4% too high (65 crystals), and static ones from 20 to 40 were 16% off (20, mostly measured at room temperature)."}, "notes": ["In our tests on crystals that have gaps under 1.5 eV and no Pb or Bi, the electronic permittivity was up to 40% off.", "The indices and the reflectance, at normal incidence, hold well below the gap and above the vibrations, and the polarisability is by Clausius and Mossotti's relation. A single permittivity is a mean over directions, and the single index and the reflectance follow from the mean electronic permittivity. The principal indices are listed lowest first, and the birefringence is their spread.", "Tensors have x along a and y in the plane of a and b, and a Born tensor is that of the atom at its site's listed position, with a row for each direction of the field. An element's sites are numbered in the structure's order.", "The listed frequencies are harmonic, at Γ and transverse, with each degenerate set given once. Stability away from Γ wasn't calculated."], "caution": "The crystal's structure or ground state is in some doubt; see the notes after the results.", "structure": {"cell": {"a": 7.099, "b": 10.044, "c": 7.103}, "sites": [["Sr", "4c", 0.0069, 0.25, 0.0559], ["Sr", "8d", 0.2235, 0.0289, 0.7233], ["Si", "4c", 0.4811, 0.25, -0.004], ["O", "4a", 0, 0, 0]], "relaxed_in": "r²SCAN+rVV10", "starting_structure": "a measured one from the Crystallography Open Database"}, "values": {"static_permittivity": 26.9, "electronic_permittivity": 11.4, "ionic_permittivity": 15.6, "refractive_index": 3.37, "principal_refractive_indices": [3.36, 3.364, 3.386], "birefringence": 0.026, "reflectance_below_the_gap": 0.294, "electronic_polarisability_Å3_per_formula_unit": 23.4, "static_permittivity_tensor": [[29.0, 0, 0], [0, 26.5, 0], [0, 0, 25.3]], "electronic_permittivity_tensor": [[11.3, 0, 0], [0, 11.3, 0], [0, 0, 11.5]], "born_charges_e": [{"site": "Sr1", "mean": 2.3, "tensor": [[2.51, 0, -0.06], [0, 1.91, 0], [-0.17, 0, 2.48]]}, {"site": "Sr2", "mean": 2.33, "tensor": [[2.23, 0.08, 0.34], [-0.08, 2.52, 0.06], [0.34, 0.1, 2.23]]}, {"site": "Si", "mean": -3.89, "tensor": [[-3.88, 0, 0.13], [0, -3.87, 0], [0.08, 0, -3.92]]}, {"site": "O", "mean": -3.06, "tensor": [[-3.08, -0.18, 0.03], [-0.1, -3.08, 0.08], [-0.11, 0.03, -3.03]]}], "infrared_active_frequencies_cm-1": [66, 77, 88, 90, 104, 104, 125, 144, 150, 161, 165, 167, 168, 171, 203, 212, 273, 277, 277, 282, 342, 347, 348, 350, 374], "permittivity_that_each_adds": [0.25, 0.04, 0.4, 0.08, 0.01, 0.57, 0.0, 4.04, 1.12, 2.12, 2.77, 0.17, 0.09, 0.24, 0.94, 0.21, 0.58, 0.8, 0.85, 0.24, 0.02, 0.01, 0.01, 0.03, 0.0], "other_optical_frequencies_cm-1": [33, 36, 38, 54, 58, 81, 89, 94, 96, 98, 116, 116, 118, 138, 139, 144, 146, 153, 155, 156, 157, 167, 182, 187, 201, 206, 208, 228, 232, 276, 279, 347], "highest_polar_longitudinal_frequency_cm-1": 374}, "ground_state": {"method": "r²SCAN+rVV10", "program": "dft", "energy_above_hull_meV_per_atom": 0, "magnetic_order": "none"}, "notes_on_the_results": {"notes": ["Of the 15.6 that the ions add to the mean permittivity, 4.04 comes from the vibration at 144 cm⁻¹ (kinetic energy 72% Si and 27% Sr), 2.77 from that at 165 cm⁻¹ (61% Si and 38% Sr) and 2.12 from that at 161 cm⁻¹ (75% Si and 22% Sr). The lowest vibration that adds 0.1 or more is at 66 cm⁻¹ (97% Sr), and adds 0.25. The polar vibrations' mean frequency, weighted by what each adds and taken over inverse squares, is 151 cm⁻¹.", "The lowest optical vibration's kinetic energy is 100% Sr, and the highest one's 96% O.", "The structure's symmetry forbids piezoelectricity.", "The remaining notes are on the crystal's structure and ground state.", "In r²SCAN+rVV10, a gap as narrow as this crystal's is often half the real one, or less."]}, "run_times": {"this_property": ["r²SCAN+rVV10 finite-difference Γ-point phonons with their ground state (20 atoms, 72 k-points): 32 min on 16 vCPUs (Intel Xeon).", "r²SCAN DFPT permittivity and Born charges with their ground state (20 atoms, 72 k-points, 480-point k-mesh for the field's response in a reduced basis): 20 min on 16 vCPUs (AMD EPYC).", "r²SCAN DFPT permittivity and Born charges with their ground state (20 atoms, 294 k-points, 1,960-point k-mesh for the field's response in a reduced basis): 18 min on 32 vCPUs (AMD EPYC).", "Together these used 24 vCPU-hours."]}}